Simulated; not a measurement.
{"formula": "InVBr3", "space_group": "Pnma", "property": "refractive index and optical absorption", "method": {"name": "r²SCAN+U+rVV10 by independent particles, moved to HSE06's gap, without excitons, local fields, phonons or spin–orbit coupling", "program": "dft", "known_error": "We have no test on magnets, and in our tests on 54 other crystals with direct gaps over 1.2 eV, it missed the refractive index measured below the gap by 3% on average."}, "notes": ["In a magnet one shift for all transitions is crude, and those within an ion's own shell, which colour many such crystals, are missing.", "Spin–orbit coupling, which is left out, may change the gap and this spectrum.", "HSE06 can hold up moments and open a false gap in a compound that is really a metal, as many with one d electron or a mixed valence are.", "The onsets share the error of HSE06's gap. In our tests on 44 magnetic insulators of 3d metals, HSE06 missed the measured gap, mostly an edge of absorption, by 0.7 eV on average, and was usually too wide.", "Coordinates of k are in the reciprocal axes of the conventional cell.", "The remaining notes are on the crystal's structure and ground state.", "In our tests on five chlorides and bromides, the gap in r²SCAN with a U was up to 1.5 eV too narrow.", "r²SCAN+U+rVV10 can choose the wrong magnetic order, or give one to a crystal that really has none."], "structure": {"cell": {"a": 9.201, "b": 3.915, "c": 15.305}, "sites": [["In", "4c", 0.0411, 0.25, 0.1734], ["V", "4c", 0.3445, 0.25, 0.9464], ["Br", "4c", 0.2221, 0.25, 0.792], ["Br", "4c", 0.327, 0.25, 0.5], ["Br", "4c", 0.4744, 0.25, 0.1027]], "relaxed_in": "r²SCAN+U+rVV10 (U = 1 eV on V)", "starting_structure": "a guess, made by putting other elements into another crystal's structure, and relaxing or resizing it with learned potentials"}, "values": {"refractive_index_at_long_wavelengths": 2.23, "electronic_permittivity": 4.98, "refractive_index_at_589_nm": 2.37, "refractive_index_at_589_nm_by_polarisation": {"along a": 2.37, "along b": 2.43, "along c": 2.31}, "birefringence_at_long_wavelengths": 0.056, "birefringence_at_589_nm": 0.122, "abbe_number": null, "onset_of_direct_absorption_at_1_per_μm_eV": 2.46, "onset_above_band_gap_eV": 0.31, "onset_of_direct_absorption_at_10_per_μm_eV": 3.45, "direct_absorption_at_589_nm_per_μm": 0, "efficiency_of_an_ideal_solar_cell_0.5_μm_thick_by_direct_absorption_percent": 10.4}, "ground_state": {"method": "r²SCAN+U+rVV10", "program": "dft", "energy_above_hull_meV_per_atom": 8, "magnetic_order": "antiferromagnetic"}, "notes_on_the_results": {"notes": ["Every transition is moved up by 0.52 eV, which makes the least direct gap 2.44 eV, as in HSE06. The band gap in HSE06 is 2.15 eV, and without phonons nothing is absorbed between the two.", "The transition across r²SCAN+U+rVV10's least direct gap, at a point near k = (0, 0.48, 0), is weak: its Kane energy 2|p|²/m is 0.65 eV, as a mean over polarisations (0.02 along a, 1.8 along b and 0.11 along c). Several states lie at each end, and the Kane energy is summed over those at one end. The first transition at that point whose mean Kane energy is 1 eV or more lies 0.82 eV higher.", "Some polarisation reaches 1 per μm at 2.44 eV, and at 3.03 eV all of them do, a spread of 0.59 eV. By axis, it is first reached at 2.92 eV along a, 2.44 eV along b and 3.03 eV along c.", "Up to 9 eV, the mean ε₂, smoothed by 0.1 eV, has a peak of 6.6 at 5.4 eV.", "The mean index rises by 0.1269 from 656 to 486 nm, for an Abbe number of 10.8, which doesn't count, since the crystal absorbs at or near those wavelengths.", "Sunlight (AM1.5G) offers 11.5 mA/cm² above the band gap of 2.15 eV, of which a film 500 nm thick on a mirror, with no reflection at its front, absorbs 6.1 by direct transitions. With only the radiative loss of a perfect absorber with that gap, a film's efficiency would be 10.4%."]}, "run_times": {"this_property": ["HSE06 single point with band energies (20 atoms, 24 k-points, bands at 6 k-points, spin-polarised): 85 s on 32 vCPUs (Intel Xeon).", "PBEsol+U single point (20 atoms, 6 k-points, spin-polarised): 42 s on 4 vCPUs (Intel Xeon).", "HSE06 single point (20 atoms, 24 k-points, spin-polarised): 78 s on 32 vCPUs (Intel Xeon).", "r²SCAN+U+rVV10 single point with independent-particle optics (20 atoms, 72 k-points, 212 bands, k·p interpolation between the k-points, spin-polarised): 5.6 min on 16 vCPUs (Intel Xeon).", "r²SCAN+U+rVV10 single point with independent-particle optics (20 atoms, 72 k-points, 1 k-point for the optics, 57 empty bands, spin-polarised): 3.0 min on 16 vCPUs (Intel Xeon).", "Together these used 3.8 vCPU-hours."]}}